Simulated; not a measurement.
{"formula": "Ga2S3", "space_group": "Imm2", "property": "point defect", "of": {"defect": "Cl on S's site", "site": ["S", "2a", 0, 0, 0.2434]}, "method": {"name": "HSE06 supercell at one k-point, with the atoms held where r²SCAN left them after a search in PBEsol, and corrected for its size", "program": "VASP 6.6.1, with our DFT code for the band gap and the permittivities, and pydefect 0.10.1 for the correction"}, "notes": ["VASP then ran HSE06 on six of the defect's structures and on the perfect cell, with the atoms held. Those are the states that were stable in r²SCAN or might become so, and the hybrid hasn't tested any other charge. The valence-band top is the perfect cell's highest level, moved by r²SCAN's step from its k-point to the true top, and the gap of 2.6 eV is HSE06's by our DFT code.", "Only the nearest neighbours are listed, so longer bonds may be left out.", "The remaining notes are on the crystal's structure and ground state.", "The gap in r²SCAN is typically 20 to 30% too narrow, by our tests."], "caution": "Some of these results are doubtful; see the notes after them.", "structure": {"cell": {"a": 3.677, "b": 11.139, "c": 5.365}, "sites": [["Ga", "4d", 0, 0.1592, 0], ["S", "2a", 0, 0, 0.2434], ["S", "4d", 0, 0.3337, 0.236]], "relaxed_in": "r²SCAN", "starting_structure": "a calculated one from the Alexandria database"}, "values": {"host_band_gap_eV": 2.58, "stable_charges": null, "transition_levels": [{"charges": "+1/-1", "above_valence_band_eV": null, "below_conduction_band_eV": null}]}, "ground_state": {"method": "r²SCAN", "program": "our DFT code", "energy_above_hull_meV_per_atom": 0, "magnetic_order": "none"}, "notes_on_the_results": {"notes": ["Charges from +1 to −3 were calculated, in a supercell of 50 atoms whose images lie 11.1 Å apart. There, at one mean-value k-point, away from Γ, VASP relaxed 18 defect structures with PBEsol, and then, with r²SCAN, the best at each charge that the defect held. A relaxation stops, often at its first step in the second functional, once it is predicted to gain under 4 meV more in the first or 8 meV in the second, and that gain is counted. One that runs out of steps may have up to 50 meV left. The size correction (after Kumagai and Oba) uses a static permittivity of 7.8 to 11.1 by axis. Of two sites it is on the one that is lowest at a charge of +1, by 0.71 eV in PBEsol. Its other charges were started only there, and on another site its levels may differ.", "As the Fermi level rises through the gap, the defect's charge seems to go from +1 to −1. (+1/−1) isn't settled: at a charge of 0, the study in r²SCAN, with self-interaction taken out, traps its electron, and the hybrid binds it less than that study does, and by under 0.6 eV if at all, on a structure from that study. Whatever that state's energy, the charges +1 and −1 cross 1.95 eV above the valence-band top and 0.63 eV below the conduction-band bottom, so the donor level is at least that deep. The charge of −1 may not be stable at all, since the state at a charge of 0 may lie lower.", "Counting from the valence-band top, the study from r²SCAN's energies, in the same gap, has (+1/0) at 1.75 eV; (0/−1) unsettled at 1.98 eV. That study's energy at a charge of 0 isn't plain r²SCAN's, whose self-interaction tends to spread a carrier. The trapped electron's energy is taken from its orbital, as calculated in the same structure without that carrier. Not all of that study's levels are settled.", "At a charge of +1, it has 2 Ga at 2.33 Å, where S had 2 Ga at 2.20 Å. At a charge of −1, it has 2 Ga at 2.46 to 2.64 Å, where S had 2 Ga at 2.20 Å, and lies 0.9 Å off the site.", "With self-interaction taken out, the study in r²SCAN traps an electron 0.83 eV from the conduction-band bottom, at a charge of 0. Methods can differ by half an eV or more on such a carrier, even on one structure.", "These further numbers aren't settled. A state at a charge of 0 isn't counted, since a carrier is bound less than in r²SCAN with its self-interaction taken out. If it is counted, then by HSE06's own states, at +1, 0, −1, −2 and −3, the metastable (+1/0) lies 0.46 eV below the conduction-band bottom.", "HSE06 often makes so wide a gap too narrow, by a few tenths of an eV or, in the widest, by over 2 eV, so levels may lie further from one edge or both than is given, and one just inside the true gap may be missed.", "Another form of this crystal is 3 meV per atom lower, so this one may be unstable to a distortion that this supercell can't hold."], "on_the_method": {"known_error": "Twenty donors' levels were 0.13 eV from measured ones on average, but the eight deeper than 0.1 eV were 0.3 off and the worst 1.2."}}, "run_times": {"this_property": ["Our DFT code, r²SCAN single point (5 atoms, 72 k-points): 5 s on 4 vCPUs (AMD EPYC).", "Our DFT code, HSE06 single point with band energies (5 atoms, 72 k-points, bands at 2 k-points): 21 s on 16 vCPUs (AMD EPYC).", "Our DFT code, r²SCAN single point with band energies (5 atoms, 243 k-points, bands at 4 k-points): 7 s on 4 vCPUs (AMD EPYC).", "Our DFT code, r²SCAN DFPT Γ-point phonons, permittivity and Born charges with their ground state (5 atoms, 128 k-points, further k-points of its own for the field's response): 19 s on 16 vCPUs (AMD EPYC).", "pydefect, finite-size charge corrections, 26 runs: 2 to 3 s each on 4 vCPUs, summing to 56 s.", "Its runs, timed or not, include those on the perfect crystal, and the semilocal search for the defect's structures."]}}